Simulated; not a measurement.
{"formula": "Mn2CoGe", "space_group": "Imm2", "property": "surface energy and work function", "of": {"face": "(0 1 1)", "terminations": ["Mn, with Co at 0.88 Å beneath it as cut", "Mn, with Ge at 0.91 Å beneath it as cut"]}, "method": {"name": "r²SCAN on a slab", "program": "dft", "known_error": "In our r²SCAN tests on four faces of Fe and Ni, work functions were 0.25 to 1.0 eV too low, and Fe's mean surface energy matched measurement; other magnets' are untested."}, "notes": ["The slab was started in the crystal's magnetic order, and no other was tried at the face.", "The surface stress is rough: in our test on one face of a metal, it went from 0.8 to 1.9 N/m with the mesh and the thickness.", "The moments are sizes, for each element's outermost atoms, however deep those lie. Each is within a sphere whose radius is about 0.4 of its atom's shortest bond, so a change in that bond at the face changes the value by that alone.", "The cut breaks 20.3 Mn–Co (2.59 to 2.81 Å), 20.3 Mn–Ge (2.59 to 2.77 Å), 20.3 Mn–Mn (2.58 to 2.81 Å) and 6.8 Co–Ge (2.83 Å) bonds per nm², for the two new faces together.", "The slab's two sides differ, so its energy and stress are their means, and any pair of numbers is in the order of the terminations.", "The slab is bare and stoichiometric. A learned potential (PET-OMat) chose its cut and starting positions, from which r²SCAN relaxed it, with its middle held. A reconstruction may have been missed, and no other thickness was tried.", "The remaining notes are on the crystal's structure and ground state.", "r²SCAN puts the magnetic metals Cr, Fe and Co too low in energy beside many of their compounds, so one that has been made can seem unstable, most of all where that element is among its competing phases.", "r²SCAN can give a metal moments that are too large, or that the real one lacks, and can choose the wrong order.", "r²SCAN's large moments on Mn made several metals' volumes over 5% too large in our tests."], "caution": "The crystal's structure or ground state is in some doubt; see the notes after the results.", "values": {"mean_surface_energy_J_per_m2": 1.71, "work_function_eV": [3.77, 3.48], "mean_tensile_surface_stress_averaged_over_directions_N_per_m": 3.0, "outer_atoms_move_out_from_slab_middle_A": [{"Mn": 0.14}, {"Mn": -0.07}], "moment_within_spheres_of_topmost_atoms_μB": [{"Mn": 4.11, "Co": 1.53}, {"Mn": 3.95, "Co": 1.76}], "their_moment_within_spheres_in_the_crystal_μB": [{"Mn": 3.4, "Co": 1.79}, {"Mn": 3.5, "Co": 1.79}]}, "structure": {"cell": {"a": 3.333, "b": 3.971, "c": 7.92}, "sites": [["Mn", "2a", 0, 0, 0], ["Mn", "2b", 0, 0.5, 0.2506], ["Co", "2a", 0, 0, 0.5024], ["Ge", "2b", 0, 0.5, 0.7565]], "relaxed_in": "r²SCAN", "starting_structure": "a calculated one from the Materials Project", "slab": {"atoms": 32, "thickness_A": 14.2, "surface_cell": {"a": 3.33, "b": 8.86, "gamma": 90.0}}}, "ground_state": {"method": "r²SCAN", "program": "dft", "energy_above_hull_meV_per_atom": 76, "magnetic_order": "antiferromagnetic"}, "notes_on_the_results": {"notes": ["Another cut of this face gives 1.61 J/m², as the mean of its two sides.", "The remaining notes are on the crystal's structure and ground state.", "The crystal's relaxation began in space group F-43m with 4 atoms in the primitive cell, and didn't keep that symmetry.", "Against the structure on which the magnetic orders were first compared, the lowest one's relaxation strains the crystal by up to 27.9%."]}, "run_times": {"this_property": ["The learned potential PET-OMat, first guess at the structure, which DFT may not use (8 atoms): 9 s on 4 vCPUs (AMD EPYC).", "The learned potential PET-OMat, screening and relaxations of candidate slabs, 3 runs (at most 96 atoms): from 33 s (1 face) to 2.2 min (13 faces) on 16 vCPUs, summing to 3.5 min.", "r²SCAN relaxation in a fixed cell, 4 runs (spin-polarised, cell with vacuum): from 10 min (24 atoms, 55 k-points, 5 steps) to 32 min (32 atoms, 55 k-points, 6 steps) on 16 vCPUs, summing to 76 min.", "r²SCAN relaxation in a fixed cell (24 atoms, 110 k-points, spin-polarised, cell with vacuum, 10 steps): 97 min on 32 vCPUs (Intel Xeon).", "r²SCAN single point, 7 runs (spin-polarised): from 1.7 min (8 atoms, 2,142 k-points) to 14 min (32 atoms, 119 k-points, cell with vacuum) on 16 vCPUs, summing to 47 min.", "r²SCAN single point (24 atoms, 238 k-points, spin-polarised, cell with vacuum): 69 min on 32 vCPUs (Intel Xeon).", "r²SCAN relaxation in a fixed cell, with its SCF unconverged (24 atoms, 110 k-points, spin-polarised, cell with vacuum, 3 steps): 22 min on 16 vCPUs (AMD EPYC).", "r²SCAN single point, with its SCF unconverged (24 atoms, 238 k-points, spin-polarised, cell with vacuum): 17 min on 16 vCPUs (AMD EPYC).", "Together these used 133 vCPU-hours.", "These runs were for 5 cuts of its faces together."]}}